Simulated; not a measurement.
{"film": "amorphous In–Mg–Zn oxide (In:Mg:Zn = 3:1:2)", "defect": "one H in an oxygen vacancy", "method": "Plane-wave PAW DFT in our DFT code, at the one k-point (¼, ¼, ¼) and at the film's own fixed lattice. r²SCAN found the structures, with the middle of a smooth cutoff at 330 eV in the searches and then at 540 eV. HSE06, DD-PBE0 and HISS are single points at those structures, at 510 eV. DD-PBE0 has 1/ε∞ = 0.265 of exact exchange, by the film's calculated ε∞, and HISS is a double range-separated hybrid. An even number of electrons was relaxed without spin, and then tested for a lower magnetic state in r²SCAN, but in the hybrids only at saddles with a narrow gap. \"HSE06, relaxed\" is no single point, but has each structure converged again in HSE06. At each charge DFT relaxed starting structures about the site, and for a full shell that stayed there a learned potential proposed more. The lowest form at the site was taken, which needn't be the lowest in the cell. Where hops were searched, it then settled, step by step, into any lower minimum that it reaches with its electrons kept, either over less than 0.2 eV or, if that minimum is no hop away, by a way no higher than its lowest hop. Values are for the settled form unless they say otherwise. Only forms with the H on metal were searched, and a hydroxyl beside trapped electrons may lie lower, as one did by 1.1 eV in r²SCAN in a cell of amorphous SnO₂. Further electrons count as the defect's if a metal within 4.2 Å of the H has a good share of them, so their trap may be a new bond beside it. Some starts at −1 moved metals, an O or the H by 1 to 3 Å to make room for one, and how fast such a form arises is unknown. The learned potential followed up only the first round of those starts, and only where that gave a new or lower form. A formation energy has the Fermi level at the conduction edge, counts O from ½O₂ and H from ½H₂ at rest, and has Kumagai and Oba's correction for a charge's images. A level (q/q′) is the Fermi level at which those charges tie. Levels are counted from the same method's conduction edge in the perfect cell, with its atoms at rest, so a negative one is in the gap and a positive one in the band. A hop moves an O or H by over 1.5 Å to another site, or changes what an H is bonded to. It keeps any trapped electrons at every minimum and saddle on its way, and in r²SCAN has a barrier back of at least 0.15 eV. Its barrier is r²SCAN's highest saddle over the start, with no zero-point energy or correction for images. Where it has several, those within 0.1 eV of that one were tested too, and some lower ones, as where its prefactor is large. Its rate adds the waiting time over any of them that lengthens the wait by a quarter or more in some method. An untested one may still be the slowest. A rate is along that one way, and counts no time in any minimum but the start. A hop's end may fall further. A single hop may be undone, so these aren't the activation energies of diffusion. Rates are from harmonic transition-state theory with quantum modes and no thermal expansion, times Skodje and Truhlar's tunnelling factor for a parabolic barrier. A prefactor is one saddle's rate divided by exp(−barrier/kT), so it includes the zero-point energy, which the barrier leaves out. Every method's rate has r²SCAN's prefactor, in which any other mode within 15 cm⁻¹ of zero counts as 15. A site that has no such form, as one that traps nothing, has no value. A hop is a site's lowest of its sort in r²SCAN, even where the defect would sooner ionise. A site has no value where none of that sort was converged, and may have none where its search suggests a lower one, so those that have one needn't be typical. Nor has it one in a method in which the hop is shallow, with a filled level at its start or a counted saddle over the conduction edge or within 0.3 eV of it. Two sites of a cell that give the same values, as where they lead to one form, count once. Each quantity is over the sites that have it in all the methods shown, and a method that lacks over a fifth of its sites isn't shown. Sites are grouped by the metals about the vacant site, the hydroxyl's O or the hydride, and for a level about the O that was taken out.", "film's_making": "The film is modelled by 6 cubic and periodic cells of 162 atoms, with no surface and no hydrogen of their own. They're fully oxidised (In at +3, Mg at +2, Zn at +2), so no cation dopes them, and they have no carriers. A learned potential cooled each from a melt, at 30 K/ps from 1,900 to 700 K, at no pressure. Its cations began mixed at random, and cells so small can't show whether they would separate. 1 more of this film's cells was dropped for beginning to crystallise. r²SCAN relaxed the cells to zero pressure, though a cube keeps a shear stress, mostly of 1 to 2 GPa, and aged them: it put a vacancy (neutral, and +2) or a proton at each O, or a hydride beside each metal atom, relaxed, undid that and relaxed again, and kept forms that were over 0.04 eV lower with no O–O or metal–metal bond. A wider search can still find lower ones. A sputtered or ALD film isn't made so, and its structure may differ.", "known_errors": {"levels": "A random sample of defects was repeated, across some tens of amorphous oxides of In or Sn with various other cations. At the same structures, 34 r²SCAN levels differed in VASP by 0.03 eV, and 70 formation energies by 0.05 (root mean squares; 2 and 4% of the gap). From each method's conduction edge, 136 levels lay on average 0.53 eV higher in r²SCAN than in the RPA with G₀W₀'s edge, and 0.38 higher in HSE06 (20 and 14% of G₀W₀'s gap). DD-PBE0's and HISS's differed from the RPA's by 2 and 4% of it (root mean squares), though their gaps are 19 and 23% wider. None of those was a one-electron level, or that of a hydroxyl's own search. The following tests are of the same methods in amorphous In–Ga–Zn oxides, and not in this film. At 34 sites r²SCAN's search was repeated with twice the effort and another seed. Of their 60 forms, 49 kept their energy within 0.05 eV. Seven came out lower, by up to 0.4 eV (about 30% of r²SCAN's gap), and four higher, by up to 0.75. Forms in five compositions were relaxed again in cells eight times as large, in r²SCAN at the lower cutoff and with no new search. Some bare vacancies then gave their electrons to the band, and fell by 0.4 to 1.5 eV (30% of r²SCAN's gap or more), so the small cell can hold forms that a film wouldn't. They were all three neutral ones whose filled level lay within 0.3 eV of the conduction edge, three of 13 from there to 0.7, and seven of nine at +1 within 0.6, but none of 13 deeper forms. With electrons kept at the defect, 39 levels moved by 0.05 eV (root mean square; 4% of that gap), and 81 formation energies by 0.06, but 20 others, in which more than five atoms move over 0.5 Å, by 0.18 (15%). Those tests were made before starts that rearrange the film were added at −1. With about twice the starts, that form's energy then stayed within 0.05 eV at 11 of 16 sites, fell at two, by up to 0.7 eV (about half of r²SCAN's gap), and rose at three, by up to 0.5. In cells eight times as large, 20 forms with two electrons trapped beside one H were relaxed again too. Five of the nine whose filled level lay over r²SCAN's conduction edge or within 0.3 eV of it gave them to the band, but none of 11 deeper ones. With their electrons kept, their levels moved by 0.05 eV (root mean square; 3% of r²SCAN's gap).", "hops": "A random sample of defects was repeated, across some tens of amorphous oxides of In or Sn with various other cations. At the same structures, 55 r²SCAN barriers differed in VASP by 0.04 eV (root mean square; 5% of their mean). Against the RPA at the same structures, 227 barriers differed by 14% of their mean in r²SCAN, 8% in HSE06, 7% in DD-PBE0 and 18% in HISS (root mean squares). On average r²SCAN's were 7% lower, and HISS's 7% higher. The following tests are of the same methods in amorphous In–Ga–Zn oxides, and not in this film. At 34 sites r²SCAN's search was repeated with twice the effort and another seed. Of their 50 lowest barriers, 37 stayed within 0.05 eV. The rest moved by a median of 24%, and three several-fold, mostly as the defect began in another form. At the full cutoff and with opposite finite differences, 12 hops' r²SCAN prefactors moved by 0.08 of a decade (root mean square; 20%), but the harmonic approximation itself wasn't tested. Converged again in cells eight times as large, in r²SCAN at the lower cutoff, 61 barriers moved by 0.10 eV (root mean square; 12% of their mean), and most where the defect rearranges the film widely. Nine more had saddles whose filled level lay over r²SCAN's conduction edge or within 0.3 eV of it, and at least four of those ionised. Even with their electrons kept at the defect, the nine fell by 25% on average (17% in HSE06 at those structures), and two by over 75%."}, "lab_check": {"levels": "Nothing that this method gives for defects in this film has been checked against measurements. Against six measured amorphous oxides with Sn or Mg, HSE06's gaps were on average 31% too narrow, and HISS's and DD-PBE0's 12 and 15% off (root mean squares). What follows is of the same method in oxides of In, Ga and Zn alone. We found no measured thermodynamic level or formation energy of this defect in an amorphous film, so those and their trends with composition are unchecked. In crystalline ZnO, r²SCAN makes H on an O site a shallow donor, as is observed. Five of hydrogen's harmonic wavenumbers in crystalline ZnO and In₂O₃ were 5.3% from measured ones in r²SCAN (root mean square, with the stretches' anharmonicity taken out), which just misses our bar of 5%. This defect's two were 8% low and 5% high. HSE06's gap of amorphous InGaZnO₄ is 21% under measured ones, and DD-PBE0's and HISS's are 8 to 9% over.", "hops": "Nothing that this method gives for defects in this film has been checked against measurements. Against six measured amorphous oxides with Sn or Mg, HSE06's gaps were on average 31% too narrow, and HISS's and DD-PBE0's 12 and 15% off (root mean squares). What follows is of the same method in oxides of In, Ga and Zn alone. We found no measured barrier or rate that is known to be this defect's, so these values are unchecked. Models of films' anneals and transistors' drift that were built on like calculations have missed their tests against measurements."}, "density_g/cm³": 5.93, "sites": "6 in 6 cells, each chosen at random, apart from its cell's others", "of_which_are_in_a_lower_form_of_their_cell,_to_which_the_defect_led,_and_needn't_be_typical": 1, "mean_gap_eV": {"r²SCAN": 1.11, "HSE06": 2.13, "DD-PBE0": 2.96, "HSE06, relaxed": 2.19}, "sites_that_trap_no_further_electrons_in_r²SCAN,_which_alone_searched_them": 0, "other_sites_by_their_stable_charge_at_the_conduction_edge,_before_any_hop": {"r²SCAN": {"+1": 6}, "HSE06": {"+1": 6}, "DD-PBE0": {"+1": 5, "−1": 1}, "HSE06, relaxed": {"+1": 6}}, "sites_whose_lowest_way_out_found_in_r²SCAN_is_to_ionise,_by_charge": {"+1": 1}, "the level (+1/−1) from the conduction edge, in eV": {"sites": 6, "mean": {"r²SCAN": 0.81, "HSE06": 0.65, "DD-PBE0": 0.3, "HSE06, relaxed": 0.61}, "standard_deviation": {"r²SCAN": 0.3, "HSE06": 0.35, "DD-PBE0": 0.36, "HSE06, relaxed": 0.35}, "least": {"r²SCAN": 0.45, "HSE06": 0.2, "DD-PBE0": -0.16, "HSE06, relaxed": 0.18}, "most": {"r²SCAN": 1.33, "HSE06": 1.25, "DD-PBE0": 0.93, "HSE06, relaxed": 1.21}, "note": "At 4 of those 6 sites it rests on a form that is shallow in r²SCAN, with a filled level over the conduction edge or within 0.3 eV of it, and half or more of such forms ionised in a larger cell of an In–Ga–Zn oxide."}, "the level (+1/−1) from the conduction edge once each charge has made the most downhill of its lowest few hops, if any, in eV": {"sites": 6, "mean": {"r²SCAN": 0.94, "HSE06": 0.8, "DD-PBE0": 0.46, "HSE06, relaxed": 0.76}, "standard_deviation": {"r²SCAN": 0.25, "HSE06": 0.3, "DD-PBE0": 0.31, "HSE06, relaxed": 0.3}, "least": {"r²SCAN": 0.66, "HSE06": 0.49, "DD-PBE0": 0.15, "HSE06, relaxed": 0.46}, "most": {"r²SCAN": 1.33, "HSE06": 1.25, "DD-PBE0": 0.93, "HSE06, relaxed": 1.21}, "note": "At 4 of those 6 sites it rests on a form that is shallow in r²SCAN, with a filled level over the conduction edge or within 0.3 eV of it, and half or more of such forms ionised in a larger cell of an In–Ga–Zn oxide."}, "the formation energy at charge +1, in eV": {"sites": 6, "mean": {"r²SCAN": 2.9, "HSE06": 2.83, "DD-PBE0": 3.19, "HSE06, relaxed": 2.85}, "standard_deviation": {"r²SCAN": 0.5, "HSE06": 0.59, "DD-PBE0": 0.61, "HSE06, relaxed": 0.58}, "least": {"r²SCAN": 2.38, "HSE06": 2.23, "DD-PBE0": 2.59, "HSE06, relaxed": 2.25}, "most": {"r²SCAN": 3.62, "HSE06": 3.78, "DD-PBE0": 4.17, "HSE06, relaxed": 3.77}}, "the formation energy at charge −1, in eV": {"sites": 6, "mean": {"r²SCAN": 4.52, "HSE06": 4.12, "DD-PBE0": 3.79, "HSE06, relaxed": 4.07}, "standard_deviation": {"r²SCAN": 0.34, "HSE06": 0.41, "DD-PBE0": 0.43, "HSE06, relaxed": 0.39}, "least": {"r²SCAN": 4.02, "HSE06": 3.5, "DD-PBE0": 3.15, "HSE06, relaxed": 3.48}, "most": {"r²SCAN": 5.03, "HSE06": 4.74, "DD-PBE0": 4.45, "HSE06, relaxed": 4.67}, "note": "At 4 of those 6 sites it rests on a form that is shallow in r²SCAN, with a filled level over the conduction edge or within 0.3 eV of it, and half or more of such forms ionised in a larger cell of an In–Ga–Zn oxide."}, "the trapped electrons' Kohn–Sham level, where it's the highest filled one, at charge −1, from the conduction edge, in eV": {"sites": 6, "mean": {"r²SCAN": -0.12, "HSE06": -0.61, "DD-PBE0": -1.35, "HSE06, relaxed": -0.7}, "standard_deviation": {"r²SCAN": 0.43, "HSE06": 0.56, "DD-PBE0": 0.6, "HSE06, relaxed": 0.49}, "least": {"r²SCAN": -0.67, "HSE06": -1.3, "DD-PBE0": -2.07, "HSE06, relaxed": -1.33}, "most": {"r²SCAN": 0.44, "HSE06": 0.16, "DD-PBE0": -0.51, "HSE06, relaxed": -0.08}, "note": "It leaves out any site whose level is buried in the valence band in one of these methods, and so may be too shallow. At 4 of those 6 sites it rests on a form that is shallow in r²SCAN, with a filled level over the conduction edge or within 0.3 eV of it, and half or more of such forms ionised in a larger cell of an In–Ga–Zn oxide."}, "the energy of filling the same site's vacancy from H₂, from charge 0 to +1, for each H and with electrons at the conduction edge, in eV": {"sites": 4, "mean": {"r²SCAN": -0.47, "HSE06": -0.26, "DD-PBE0": 0.07, "HSE06, relaxed": -0.24}, "standard_deviation": {"r²SCAN": 0.34, "HSE06": 0.44, "DD-PBE0": 0.46, "HSE06, relaxed": 0.44}, "least": {"r²SCAN": -0.77, "HSE06": -0.64, "DD-PBE0": -0.34, "HSE06, relaxed": -0.63}, "most": {"r²SCAN": -0.07, "HSE06": 0.3, "DD-PBE0": 0.65, "HSE06, relaxed": 0.29}}, "the energy of filling the same site's vacancy from H₂, from charge +2 to +1, for each H and with electrons at the conduction edge, in eV": {"sites": 4, "mean": {"r²SCAN": -0.16, "HSE06": -0.28, "DD-PBE0": -0.65, "HSE06, relaxed": -0.32}, "standard_deviation": {"r²SCAN": 0.52, "HSE06": 0.61, "DD-PBE0": 0.63, "HSE06, relaxed": 0.6}, "least": {"r²SCAN": -0.9, "HSE06": -1.06, "DD-PBE0": -1.43, "HSE06, relaxed": -1.08}, "most": {"r²SCAN": 0.27, "HSE06": 0.36, "DD-PBE0": 0.03, "HSE06, relaxed": 0.31}}, "the barrier of the lowest hop found at charge +1 (from H on metal to a hydroxyl), in eV": {"sites": 4, "mean": {"r²SCAN": 0.97, "HSE06": 0.97, "DD-PBE0": 0.99, "HSE06, relaxed": 0.97}, "standard_deviation": {"r²SCAN": 0.27, "HSE06": 0.39, "DD-PBE0": 0.4, "HSE06, relaxed": 0.37}, "least": {"r²SCAN": 0.7, "HSE06": 0.48, "DD-PBE0": 0.48, "HSE06, relaxed": 0.51}, "most": {"r²SCAN": 1.25, "HSE06": 1.32, "DD-PBE0": 1.35, "HSE06, relaxed": 1.31}}, "log10 of the rate per second of the lowest hop found at charge +1 (from H on metal to a hydroxyl), at 100 °C": {"sites": 4, "mean": {"r²SCAN": 0.4, "HSE06": 0.4, "DD-PBE0": 0.1, "HSE06, relaxed": 0.3}, "standard_deviation": {"r²SCAN": 3.2, "HSE06": 4.9, "DD-PBE0": 5.0, "HSE06, relaxed": 4.6}}, "log10 of the rate per second of the lowest hop found at charge +1 (from H on metal to a hydroxyl), at 250 °C": {"sites": 4, "mean": {"r²SCAN": 3.9, "HSE06": 3.9, "DD-PBE0": 3.7, "HSE06, relaxed": 3.8}, "standard_deviation": {"r²SCAN": 2.4, "HSE06": 3.5, "DD-PBE0": 3.6, "HSE06, relaxed": 3.4}}, "log10 of the rate per second of the lowest hop found at charge +1 (from H on metal to a hydroxyl), at 400 °C": {"sites": 4, "mean": {"r²SCAN": 5.8, "HSE06": 5.9, "DD-PBE0": 5.7, "HSE06, relaxed": 5.8}, "standard_deviation": {"r²SCAN": 1.8, "HSE06": 2.7, "DD-PBE0": 2.8, "HSE06, relaxed": 2.6}}}